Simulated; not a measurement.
{"formula": "ZrNbAl2", "space_group": "Pnma", "property": "relaxed structure and formation energy", "method": {"name": "r²SCAN", "program": "dft", "known_error": "On alloys and other crystals with few anions or none in our tests, it missed measured formation enthalpies by 0.05 eV per atom and volumes by 1.5% on average. Its competing phases and elements may have used any of our builds. Put on one zero, their energies agreed within 0.13 meV per atom in nine of ten, but about one magnetic run in fifty ended in another state."}, "notes": ["A learned potential took the relaxation's first steps, and DFT finished it. No distortion of lower symmetry was looked for, except any that an order of spins or orbitals brings, so the crystal may be unstable against one.", "The hull is built from a list of measured and predicted phases of these elements, in the same method. Most of those were relaxed by a learned potential and then loosely by DFT, which in a few left the potential's cell as it was.", "In our tests the cohesive energies of 22 transition metals missed by 0.4 eV per atom on average, and a compound carries its elements' errors in proportion.", "The states at the Fermi level are averaged over about 0.1 eV.", "A label such as Al1 counts that element's sites, in the structure's order.", "The formation energy is relative to ω-Zr (lower in r²SCAN than its usual form), bcc Nb and fcc Al.", "Our list of phases has no other structure of this formula, so none was compared."], "structure": {"cell": {"a": 7.364, "b": 3.737, "c": 10.698}, "sites": [["Zr", "4c", 0.2245, 0.25, 0.1998], ["Nb", "4c", 0.4514, 0.25, 0.9085], ["Al", "4c", 0.0717, 0.25, 0.8384], ["Al", "4c", 0.3027, 0.25, 0.4862]], "relaxed_in": "r²SCAN", "before_relaxation": {"source": "a calculated one from the Alexandria database", "space_group": "Pnma", "cell": {"a": 7.39, "b": 3.756, "c": 10.694}, "sites": [["Zr", "4c", 0.2251, 0.25, 0.2001], ["Nb", "4c", 0.4504, 0.25, 0.9087], ["Al", "4c", 0.0709, 0.25, 0.8383], ["Al", "4c", 0.3021, 0.25, 0.4869]]}}, "values": {"formation_energy_eV_per_atom": -0.39, "energy_above_hull_meV_per_atom": 111, "cohesive_energy_eV_per_atom": 5.22, "band_gap_eV": 0.0, "states_at_fermi_level_per_eV_per_atom": 0.45, "unenhanced_sommerfeld_coefficient_mJ_per_K2_per_mol_of_atoms": 1.05, "density_g_per_cm3": 5.37, "volume_Å3_per_atom": 18.4, "magnetic_order": "none", "dimensions_of_bonding": 3, "is_polar": false, "nearest_neighbours_Å": {"Al–Al": 2.62, "Nb–Al": 2.77, "Zr–Al": 2.82}, "neighbours": {"Zr": "7 Al at 2.82 to 3.12 Å, 5 Nb (2 at 3.19, 2 at 3.24 and 1 at 3.54 Å) and 4 Zr (2 at 3.74 and 2 at 3.84 Å) [1 more Al at 3.69 Å]", "Nb": "5 Al at 2.77 to 2.89 Å, 2 Nb at 2.80 Å and 5 Zr (2 at 3.19, 2 at 3.24 and 1 at 3.54 Å)", "Al1": "3 Al (2 at 2.62 and 1 at 2.73 Å), 2 Nb at 2.79 and 2.89 Å and 4 Zr (2 at 2.82 and 2 at 2.90 Å)", "Al2": "3 Al (2 at 2.62 and 1 at 2.73 Å), 3 Nb (2 at 2.77 and 1 at 2.82 Å) and 3 Zr (2 at 2.96 and 1 at 3.12 Å)"}, "lowest_mixture_of_other_formulas": [{"formula": "Zr5NbAl7", "space_group": "R3m", "share_of_atoms": 0.464, "formation_energy_eV_per_atom": -0.557, "structure_is_from": "our own calculations"}, {"formula": "Nb2Al", "space_group": "P4_2/mnm", "share_of_atoms": 0.321, "formation_energy_eV_per_atom": -0.349, "structure_is_from": "the Materials Project"}, {"formula": "ZrAl2", "space_group": "P6_3/mmc", "share_of_atoms": 0.214, "formation_energy_eV_per_atom": -0.607, "structure_is_from": "the Materials Project"}], "energy_above_that_mixture_meV_per_atom": 111}, "notes_on_the_results": {"notes": ["No lower state came from starting with parallel or opposed spins."]}, "run_times": {"relaxation_and_ground_state": ["The learned potential PET-MAD, first guess at the structure, which DFT may not use (16 atoms): 16 s on 4 vCPUs (Intel Xeon).", "r²SCAN single point, 3 runs (16 atoms): from 11 s (120 k-points, light settings) to 16 s (36 k-points, spin-polarised) on 4 vCPUs (Intel Xeon), summing to 39 s.", "r²SCAN single point, 9 runs: from 7 s (16 atoms, 120 k-points, spin-polarised, light settings) to 22 s (32 atoms, 72 k-points, spin-polarised, light settings) on 16 vCPUs (AMD EPYC), summing to 1.9 min.", "r²SCAN relaxation (16 atoms, 144 k-points, 6 steps): 13 s on 16 vCPUs (AMD EPYC).", "r²SCAN single point with band energies (16 atoms, 162 k-points, bands at 160 k-points): 11 s on 16 vCPUs (AMD EPYC).", "Together these used 40 vCPU-minutes."]}}